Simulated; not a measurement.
{"material": "amorphous Tm₂O₃ on 4H-SiC", "family": "amorphous insulators on GaN and silicon carbide", "design": {"channel": "4H-SiC", "host": "Tm", "guest": null, "share": 0.5, "nitrogen": 0}, "what": "one periodic stack of amorphous Tm₂O₃ and 4H-SiC(0001), with two interfaces", "formula": "Tm36C120H24O66Si120", "method": "Quenched from the melt with the learned potential PET-MAD, and partly relaxed in r²SCAN (our DFT code) with the channel's inner planes held. The barriers use this stack's line-up, HSE06 edges for the channel, and dielectric-dependent PBE0 edges for the vibrating glass. The channel is two mirrored halves, whose backs are capped with hydrogen and face each other across a gap.", "check_against_measurements": {"summary": "Barriers for holes were compared with 18 photoemission values from three groups, mostly of simple oxides on GaN. A change of insulator within one group's values was 0.63 eV off, against 1.03 eV for predicting no change, but among the metal oxides alone it was hardly better than predicting no change. Barriers for electrons failed the same check (1.6 eV off, no better than no change), and oxynitrides, the interface's own dipole and the other properties are unchecked.", "properties": {"barrier for holes": {"bar": "missed, with an error in a change of 0.63 eV, where 0.5 was allowed and predicting no change gives 1.03", "least_change_taken_as_resolved": "0.65 eV"}}, "failed": {"barrier for electrons": "an error in a change of 1.63 eV, against a bar of 0.50 and 1.60 for predicting no change"}}, "known_limit": "Against 12 measured cases on GaN and SiC, ten of this method's conduction edges were within about 0.8 eV, as often high as low. MgO's was about 3 eV too low, and that of an oxide of Al and Ti 1.5 eV too high. So a change in the barrier for electrons between insulators was no better than predicting none. Where our DFT code holds a lanthanide's 4f shell in the core, it uses pslibrary's PAW files with an added f projector. That projector was set by agreement with VASP, so a repeat in VASP isn't wholly independent.", "caveats": ["The learned potential treated Tm as Lu. DFT has Tm with its 4f shell in the core, so the edges leave out any 4f levels.", "By our own rule, a cell is partly crystallised if its cations' strongest Bragg peak is over half a perfect crystal's. Glassy ones have 0.15 to 0.4 of it, and some lie between.", "The hybrid's gaps of these glasses can miss those of real films by about 2 eV either way. Silica's is 9.9 eV against a measured 8.9 (Afanas'ev and Stesmans, 2000), and MgO's barriers on GaN are 2.3 eV for holes and 0.1 for electrons, against a measured 1.2 and 2.8 (Supardan and colleagues, 2019)."], "quench_ps": 13.8, "partly_crystallised": false, "strongest_bragg_peak_of_the_cations": 0.286, "barriers_ev": {"electrons": -0.038, "holes": 2.56}, "r2scan_gap_at_one_k_point_ev": 2.048, "largest_force_left_ev_angstrom": 0.181, "structure_from_learned_potential": {"lattice_angstrom": [[9.228, 5.328, 0.0], [-9.228, 5.328, 0.0], [0.0, 0.0, 44.561]], "sites_fractional": [["Si", 0.9931, 0.497, 0.6145], ["Si", 0.1655, 0.835, 0.6165], ["Si", 0.9935, 0.0003, 0.6163], ["Si", 0.1629, 0.3346, 0.6172], ["Si", 0.3261, 0.6683, 0.6139], ["Si", 0.3298, 0.1733, 0.6155], ["Si", 0.4956, 0.5018, 0.6142], ["Si", 0.6607, 0.8303, 0.6144], ["Si", 0.503, 0.0026, 0.615], ["Si", 0.6635, 0.3347, 0.6125], ["Si", 0.8303, 0.666, 0.6167], ["Si", 0.8314, 0.1647, 0.6143], ["C", 0.1599, 0.6672, 0.6008], ["C", 0.3324, 0.0033, 0.6025], ["C", 0.161, 0.167, 0.6019], ["C", 0.3285, 0.5006, 0.6011], ["C", 0.4962, 0.8332, 0.6004], ["C", 0.4961, 0.3353, 0.6002], ["C", 0.6652, 0.6661, 0.601], ["C", 0.8287, 0.9976, 0.6006], ["C", 0.6669, 0.1684, 0.6001], ["C", 0.8305, 0.5022, 0.6003], ["C", 0.9976, 0.8342, 0.6025], ["C", 0.9979, 0.3327, 0.6011], ["Si", 0.1653, 0.6669, 0.5585], ["Si", 0.3329, 0.0005, 0.5592], ["Si", 0.1654, 0.1666, 0.5591], ["Si", 0.3321, 0.4997, 0.5586], ["Si", 0.4994, 0.8333, 0.5583], ["Si", 0.499, 0.3335, 0.5581], ["Si", 0.6668, 0.6665, 0.5586], ["Si", 0.8328, 0.9995, 0.5584], ["Si", 0.6669, 0.1668, 0.5581], ["Si", 0.8332, 0.501, 0.5583], ["Si", 0.9996, 0.8334, 0.5593], ["Si", 0.0, 0.3332, 0.5587], ["C", 0.1667, 0.5, 0.5445], ["C", 0.3333, 0.8333, 0.5445], ["C", 0.1667, 1.0, 0.5445], ["C", 0.3333, 0.3333, 0.5445], ["C", 0.5, 0.6667, 0.5445], ["C", 0.5, 0.1667, 0.5445], ["C", 0.6667, 0.5, 0.5445], ["C", 0.8333, 0.8333, 0.5445], ["C", 0.6667, 1.0, 0.5445], ["C", 0.8333, 0.3333, 0.5445], ["C", 0.0, 0.6667, 0.5445], ["C", 0.0, 0.1667, 0.5445], ["Si", 0.1667, 0.5, 0.502], ["Si", 0.3333, 0.8333, 0.502], ["Si", 0.1667, 1.0, 0.502], ["Si", 0.3333, 0.3333, 0.502], ["Si", 0.5, 0.6667, 0.502], ["Si", 0.5, 0.1667, 0.502], ["Si", 0.6667, 0.5, 0.502], ["Si", 0.8333, 0.8333, 0.502], ["Si", 0.6667, 1.0, 0.502], ["Si", 0.8333, 0.3333, 0.502], ["Si", 0.0, 0.6667, 0.502], ["Si", 0.0, 0.1667, 0.502], ["C", 0.1667, 0.6667, 0.4878], ["C", 0.3333, 0.0, 0.4878], ["C", 0.1667, 0.1667, 0.4878], ["C", 0.3333, 0.5, 0.4878], ["C", 0.5, 0.8333, 0.4878], ["C", 0.5, 0.3333, 0.4878], ["C", 0.6667, 0.6667, 0.4878], ["C", 0.8333, 0.0, 0.4878], ["C", 0.6667, 0.1667, 0.4878], ["C", 0.8333, 0.5, 0.4878], ["C", 0.0, 0.8333, 0.4878], ["C", 0.0, 0.3333, 0.4878], ["Si", 0.1667, 0.6667, 0.4455], ["Si", 0.3333, 0.0, 0.4455], ["Si", 0.1667, 0.1667, 0.4455], ["Si", 0.3333, 0.5, 0.4455], ["Si", 0.5, 0.8333, 0.4455], ["Si", 0.5, 0.3333, 0.4455], ["Si", 0.6667, 0.6667, 0.4455], ["Si", 0.8333, 0.0, 0.4455], ["Si", 0.6667, 0.1667, 0.4455], ["Si", 0.8333, 0.5, 0.4455], ["Si", 0.0, 0.8333, 0.4455], ["Si", 0.0, 0.3333, 0.4455], ["C", 1.0, 0.5, 0.4315], ["C", 0.1667, 0.8333, 0.4315], ["C", 0.0, 0.0, 0.4315], ["C", 0.1667, 0.3333, 0.4315], ["C", 0.3333, 0.6667, 0.4315], ["C", 0.3333, 0.1667, 0.4315], ["C", 0.5, 0.5, 0.4315], ["C", 0.6667, 0.8333, 0.4315], ["C", 0.5, 1.0, 0.4315], ["C", 0.6667, 0.3333, 0.4315], ["C", 0.8333, 0.6667, 0.4315], ["C", 0.8333, 0.1667, 0.4315], ["Si", 1.0, 0.5, 0.389], ["Si", 0.1667, 0.8333, 0.389], ["Si", 0.0, 0.0, 0.389], ["Si", 0.1667, 0.3333, 0.389], ["Si", 0.3333, 0.6667, 0.389], ["Si", 0.3333, 0.1667, 0.389], ["Si", 0.5, 0.5, 0.389], ["Si", 0.6667, 0.8333, 0.389], ["Si", 0.5, 1.0, 0.389], ["Si", 0.6667, 0.3333, 0.389], ["Si", 0.8333, 0.6667, 0.389], ["Si", 0.8333, 0.1667, 0.389], ["C", 0.1667, 0.6667, 0.3748], ["C", 0.3333, 0.0, 0.3748], ["C", 0.1667, 0.1667, 0.3748], ["C", 0.3333, 0.5, 0.3748], ["C", 0.5, 0.8333, 0.3748], ["C", 0.5, 0.3333, 0.3748], ["C", 0.6667, 0.6667, 0.3748], ["C", 0.8333, 0.0, 0.3748], ["C", 0.6667, 0.1667, 0.3748], ["C", 0.8333, 0.5, 0.3748], ["C", 0.0, 0.8333, 0.3748], ["C", 0.0, 0.3333, 0.3748], ["H", 0.1667, 0.6667, 0.3508], ["H", 0.3333, 0.0, 0.3508], ["H", 0.1667, 0.1667, 0.3508], ["H", 0.3333, 0.5, 0.3508], ["H", 0.5, 0.8333, 0.3508], ["H", 0.5, 0.3333, 0.3508], ["H", 0.6667, 0.6667, 0.3508], ["H", 0.8333, 0.0, 0.3508], ["H", 0.6667, 0.1667, 0.3508], ["H", 0.8333, 0.5, 0.3508], ["H", 0.0, 0.8333, 0.3508], ["H", 0.0, 0.3333, 0.3508], ["Si", 0.001, 0.5018, 0.9986], ["Si", 0.1658, 0.8337, 0.0006], ["Si", 0.0001, 0.0004, 0.0002], ["Si", 0.1632, 0.3275, 0.9994], ["Si", 0.3328, 0.665, 0.0015], ["Si", 0.3375, 0.1677, 0.9995], ["Si", 0.496, 0.4972, 0.9996], ["Si", 0.6697, 0.8381, 0.9997], ["Si", 0.4953, 0.9949, 0.0015], ["Si", 0.666, 0.3386, 0.9991], ["Si", 0.8315, 0.6685, 0.9982], ["Si", 0.8292, 0.1681, 0.9993], ["C", 0.1656, 0.6667, 0.0142], ["C", 0.3316, 0.999, 0.0148], ["C", 0.1679, 0.165, 0.014], ["C", 0.3291, 0.4961, 0.0143], ["C", 0.5005, 0.8319, 0.0149], ["C", 0.5001, 0.3343, 0.0143], ["C", 0.6653, 0.6673, 0.0133], ["C", 0.8351, 0.0042, 0.0138], ["C", 0.6632, 0.1672, 0.0135], ["C", 0.8349, 0.5026, 0.013], ["C", 0.9985, 0.8333, 0.0138], ["C", 0.9978, 0.3335, 0.0131], ["Si", 0.166, 0.6664, 0.0566], ["Si", 0.3328, 0.9999, 0.0568], ["Si", 0.1671, 0.1665, 0.0563], ["Si", 0.3325, 0.4989, 0.0564], ["Si", 0.5003, 0.8329, 0.0568], ["Si", 0.5001, 0.3336, 0.0564], ["Si", 0.6665, 0.6667, 0.0559], ["Si", 0.8337, 0.0009, 0.0563], ["Si", 0.6662, 0.1671, 0.0562], ["Si", 0.8337, 0.5006, 0.0558], ["Si", 0.9995, 0.8332, 0.0563], ["Si", 0.9995, 0.3335, 0.056], ["C", 0.1667, 0.5, 0.0705], ["C", 0.3333, 0.8333, 0.0705], ["C", 0.1667, 1.0, 0.0705], ["C", 0.3333, 0.3333, 0.0705], ["C", 0.5, 0.6667, 0.0705], ["C", 0.5, 0.1667, 0.0705], ["C", 0.6667, 0.5, 0.0705], ["C", 0.8333, 0.8333, 0.0705], ["C", 0.6667, 1.0, 0.0705], ["C", 0.8333, 0.3333, 0.0705], ["C", 0.0, 0.6667, 0.0705], ["C", 0.0, 0.1667, 0.0705], ["Si", 0.1667, 0.5, 0.113], ["Si", 0.3333, 0.8333, 0.113], ["Si", 0.1667, 1.0, 0.113], ["Si", 0.3333, 0.3333, 0.113], ["Si", 0.5, 0.6667, 0.113], ["Si", 0.5, 0.1667, 0.113], ["Si", 0.6667, 0.5, 0.113], ["Si", 0.8333, 0.8333, 0.113], ["Si", 0.6667, 1.0, 0.113], ["Si", 0.8333, 0.3333, 0.113], ["Si", 0.0, 0.6667, 0.113], ["Si", 0.0, 0.1667, 0.113], ["C", 0.1667, 0.6667, 0.1272], ["C", 0.3333, 0.0, 0.1272], ["C", 0.1667, 0.1667, 0.1272], ["C", 0.3333, 0.5, 0.1272], ["C", 0.5, 0.8333, 0.1272], ["C", 0.5, 0.3333, 0.1272], ["C", 0.6667, 0.6667, 0.1272], ["C", 0.8333, 0.0, 0.1272], ["C", 0.6667, 0.1667, 0.1272], ["C", 0.8333, 0.5, 0.1272], ["C", 0.0, 0.8333, 0.1272], ["C", 0.0, 0.3333, 0.1272], ["Si", 0.1667, 0.6667, 0.1695], ["Si", 0.3333, 0.0, 0.1695], ["Si", 0.1667, 0.1667, 0.1695], ["Si", 0.3333, 0.5, 0.1695], ["Si", 0.5, 0.8333, 0.1695], ["Si", 0.5, 0.3333, 0.1695], ["Si", 0.6667, 0.6667, 0.1695], ["Si", 0.8333, 0.0, 0.1695], ["Si", 0.6667, 0.1667, 0.1695], ["Si", 0.8333, 0.5, 0.1695], ["Si", 0.0, 0.8333, 0.1695], ["Si", 0.0, 0.3333, 0.1695], ["C", 1.0, 0.5, 0.1835], ["C", 0.1667, 0.8333, 0.1835], ["C", 0.0, 0.0, 0.1835], ["C", 0.1667, 0.3333, 0.1835], ["C", 0.3333, 0.6667, 0.1835], ["C", 0.3333, 0.1667, 0.1835], ["C", 0.5, 0.5, 0.1835], ["C", 0.6667, 0.8333, 0.1835], ["C", 0.5, 1.0, 0.1835], ["C", 0.6667, 0.3333, 0.1835], ["C", 0.8333, 0.6667, 0.1835], ["C", 0.8333, 0.1667, 0.1835], ["Si", 1.0, 0.5, 0.226], ["Si", 0.1667, 0.8333, 0.226], ["Si", 0.0, 0.0, 0.226], ["Si", 0.1667, 0.3333, 0.226], ["Si", 0.3333, 0.6667, 0.226], ["Si", 0.3333, 0.1667, 0.226], ["Si", 0.5, 0.5, 0.226], ["Si", 0.6667, 0.8333, 0.226], ["Si", 0.5, 1.0, 0.226], ["Si", 0.6667, 0.3333, 0.226], ["Si", 0.8333, 0.6667, 0.226], ["Si", 0.8333, 0.1667, 0.226], ["C", 0.1667, 0.6667, 0.2402], ["C", 0.3333, 0.0, 0.2402], ["C", 0.1667, 0.1667, 0.2402], ["C", 0.3333, 0.5, 0.2402], ["C", 0.5, 0.8333, 0.2402], ["C", 0.5, 0.3333, 0.2402], ["C", 0.6667, 0.6667, 0.2402], ["C", 0.8333, 0.0, 0.2402], ["C", 0.6667, 0.1667, 0.2402], ["C", 0.8333, 0.5, 0.2402], ["C", 0.0, 0.8333, 0.2402], ["C", 0.0, 0.3333, 0.2402], ["H", 0.1667, 0.6667, 0.2642], ["H", 0.3333, 0.0, 0.2642], ["H", 0.1667, 0.1667, 0.2642], ["H", 0.3333, 0.5, 0.2642], ["H", 0.5, 0.8333, 0.2642], ["H", 0.5, 0.3333, 0.2642], ["H", 0.6667, 0.6667, 0.2642], ["H", 0.8333, 0.0, 0.2642], ["H", 0.6667, 0.1667, 0.2642], ["H", 0.8333, 0.5, 0.2642], ["H", 0.0, 0.8333, 0.2642], ["H", 0.0, 0.3333, 0.2642], ["Tm", 0.4577, 0.6583, 0.6798], ["O", 0.9559, 0.6884, 0.7859], ["Tm", 0.5106, 0.8261, 0.8116], ["O", 0.6144, 0.6177, 0.8971], ["O", 0.5718, 0.2639, 0.7035], ["O", 0.6168, 0.5277, 0.7773], ["Tm", 0.3017, 0.639, 0.8681], ["O", 0.3082, 0.6369, 0.8167], ["O", 0.6633, 0.3396, 0.6491], ["O", 0.7773, 0.3463, 0.766], ["Tm", 0.7933, 0.2933, 0.6785], ["Tm", 0.7987, 0.2481, 0.8101], ["O", 0.0937, 0.5263, 0.7663], ["O", 0.8144, 0.1663, 0.9619], ["Tm", 0.1703, 0.4765, 0.9343], ["Tm", 0.0004, 0.8487, 0.6827], ["O", 0.8277, 0.6616, 0.6543], ["O", 0.5899, 0.4317, 0.8412], ["O", 0.7402, 0.5492, 0.7234], ["Tm", 0.6369, 0.4781, 0.6807], ["O", 0.8828, 0.206, 0.8505], ["Tm", 0.0925, 0.221, 0.8652], ["O", 0.0203, 0.2943, 0.9053], ["Tm", 0.1361, 0.6273, 0.6831], ["O", 0.473, 0.4951, 0.7114], ["O", 0.5213, 0.0138, 0.6511], ["Tm", 0.1, 0.6357, 0.8084], ["O", 0.0723, 0.0629, 0.8981], ["O", 0.3791, 0.9204, 0.7123], ["O", 0.1477, 0.3104, 0.963], ["Tm", 0.4302, 0.4813, 0.8222], ["O", 0.2979, 0.3813, 0.785], ["O", 0.2216, 0.8519, 0.8312], ["O", 0.4848, 0.4923, 0.9634], ["O", 0.8555, 0.8581, 0.7141], ["O", 0.1266, 0.2768, 0.7333], ["O", 0.5146, 0.8253, 0.8596], ["Tm", 0.9309, 0.5803, 0.7448], ["O", 0.6967, 0.2641, 0.8936], ["O", 0.8849, 0.7909, 0.849], ["Tm", 0.5491, 0.6709, 0.9377], ["O", 0.114, 0.5809, 0.8967], ["O", 0.3119, 0.6718, 0.6503], ["O", 0.649, 0.8193, 0.6509], ["O", 0.334, 0.1948, 0.6521], ["O", 0.9761, 0.9946, 0.6533], ["Tm", 0.6256, 0.0521, 0.872], ["O", 0.8457, 0.5509, 0.8935], ["O", 0.2692, 0.5742, 0.7084], ["O", 0.9147, 0.1756, 0.7835], ["O", 0.2103, 0.068, 0.7044], ["Tm", 0.7035, 0.7938, 0.8687], ["O", 0.9782, 0.4837, 0.651], ["Tm", 0.6303, 0.165, 0.939], ["Tm", 0.7852, 0.9728, 0.6836], ["O", 0.6794, 0.8534, 0.9633], ["O", 0.3449, 0.1618, 0.9632], ["O", 0.7479, 0.9748, 0.8978], ["Tm", 0.2313, 0.9518, 0.7393], ["Tm", 0.0983, 0.9096, 0.8639], ["Tm", 0.1756, 0.0239, 0.9362], ["Tm", 0.3373, 0.0593, 0.8106], ["O", 0.4963, 0.7673, 0.7644], ["Tm", 0.4039, 0.0738, 0.6785], ["Tm", 0.3344, 0.8316, 0.9319], ["Tm", 0.2941, 0.5433, 0.7543], ["O", 0.9469, 0.4439, 0.709], ["O", 0.202, 0.1182, 0.8387], ["O", 0.147, 0.8495, 0.9072], ["O", 0.4933, 0.5073, 0.6512], ["Tm", 0.9336, 0.2913, 0.742], ["O", 0.8374, 0.6752, 0.9618], ["O", 0.5957, 0.8227, 0.7098], ["O", 0.8312, 0.1558, 0.6512], ["O", 0.0023, 0.001, 0.9628], ["O", 0.1768, 0.0243, 0.7784], ["O", 0.4526, 0.0945, 0.7645], ["O", 0.484, 0.9811, 0.9649], ["Tm", 0.1176, 0.182, 0.7769], ["O", 0.2784, 0.4319, 0.8595], ["O", 0.4688, 0.0109, 0.9056], ["O", 0.0167, 0.5131, 0.9609], ["Tm", 0.6613, 0.6907, 0.739], ["O", 0.0774, 0.7506, 0.716], ["Tm", 0.5554, 0.9654, 0.7369], ["Tm", 0.9127, 0.0893, 0.9302], ["Tm", 0.9185, 0.4027, 0.8779], ["O", 0.3328, 0.6643, 0.9648], ["O", 0.1667, 0.8352, 0.9632], ["Tm", 0.2491, 0.2891, 0.6914], ["O", 0.6659, 0.3437, 0.9626], ["O", 0.5792, 0.0658, 0.8222], ["O", 0.166, 0.337, 0.6538], ["O", 0.3766, 0.6642, 0.9122], ["O", 0.6167, 0.7044, 0.8228], ["O", 0.1679, 0.8354, 0.6539], ["Tm", 0.9741, 0.6543, 0.931], ["Tm", 0.7713, 0.6141, 0.8156], ["O", 0.915, 0.4711, 0.8307], ["Tm", 0.586, 0.3356, 0.7504], ["Tm", 0.6292, 0.4323, 0.8876], ["O", 0.7629, 0.1274, 0.7141]]}, "structure_after_r2scan": {"lattice_angstrom": [[9.228, 5.328, 0.0], [-9.228, 5.328, 0.0], [0.0, 0.0, 44.561]], "sites_fractional": [["Si", 0.9974, 0.4973, 0.6142], ["Si", 0.1697, 0.8328, 0.6157], ["Si", 0.0001, 0.0011, 0.6158], ["Si", 0.1656, 0.3334, 0.6164], ["Si", 0.3325, 0.6675, 0.6133], ["Si", 0.3334, 0.1695, 0.6149], ["Si", 0.4981, 0.4991, 0.6153], ["Si", 0.6665, 0.8322, 0.614], ["Si", 0.5047, 0.9998, 0.6145], ["Si", 0.6667, 0.3331, 0.6134], ["Si", 0.8356, 0.6678, 0.6168], ["Si", 0.8343, 0.165, 0.614], ["C", 0.1647, 0.6656, 0.6006], ["C", 0.3351, 0.0013, 0.6018], ["C", 0.1659, 0.1672, 0.6015], ["C", 0.3326, 0.4991, 0.6012], ["C", 0.5007, 0.8326, 0.6], ["C", 0.4999, 0.3343, 0.6008], ["C", 0.6674, 0.6647, 0.6017], ["C", 0.8339, 0.9987, 0.6007], ["C", 0.669, 0.1677, 0.6002], ["C", 0.8331, 0.5016, 0.6009], ["C", 0.0017, 0.8342, 0.6023], ["C", 0.0006, 0.3325, 0.6009], ["Si", 0.166, 0.6665, 0.5584], ["Si", 0.3334, 0.0001, 0.5589], ["Si", 0.1662, 0.1666, 0.5589], ["Si", 0.3331, 0.4994, 0.5587], ["Si", 0.5002, 0.8333, 0.5581], ["Si", 0.4998, 0.3337, 0.5584], ["Si", 0.6668, 0.6658, 0.5589], ["Si", 0.8336, 0.9998, 0.5584], ["Si", 0.6672, 0.1668, 0.5582], ["Si", 0.8333, 0.5007, 0.5585], ["Si", 0.0001, 0.8333, 0.5592], ["Si", 0.0004, 0.3331, 0.5586], ["C", 0.1667, 0.5, 0.5445], ["C", 0.3333, 0.8333, 0.5445], ["C", 0.1667, 1.0, 0.5445], ["C", 0.3333, 0.3333, 0.5445], ["C", 0.5, 0.6667, 0.5445], ["C", 0.5, 0.1667, 0.5445], ["C", 0.6667, 0.5, 0.5445], ["C", 0.8333, 0.8333, 0.5445], ["C", 0.6667, 1.0, 0.5445], ["C", 0.8333, 0.3333, 0.5445], ["C", 0.0, 0.6667, 0.5445], ["C", 0.0, 0.1667, 0.5445], ["Si", 0.1667, 0.5, 0.502], ["Si", 0.3333, 0.8333, 0.502], ["Si", 0.1667, 1.0, 0.502], ["Si", 0.3333, 0.3333, 0.502], ["Si", 0.5, 0.6667, 0.502], ["Si", 0.5, 0.1667, 0.502], ["Si", 0.6667, 0.5, 0.502], ["Si", 0.8333, 0.8333, 0.502], ["Si", 0.6667, 1.0, 0.502], ["Si", 0.8333, 0.3333, 0.502], ["Si", 0.0, 0.6667, 0.502], ["Si", 0.0, 0.1667, 0.502], ["C", 0.1667, 0.6667, 0.4878], ["C", 0.3333, 0.0, 0.4878], ["C", 0.1667, 0.1667, 0.4878], ["C", 0.3333, 0.5, 0.4878], ["C", 0.5, 0.8333, 0.4878], ["C", 0.5, 0.3333, 0.4878], ["C", 0.6667, 0.6667, 0.4878], ["C", 0.8333, 0.0, 0.4878], ["C", 0.6667, 0.1667, 0.4878], ["C", 0.8333, 0.5, 0.4878], ["C", 0.0, 0.8333, 0.4878], ["C", 0.0, 0.3333, 0.4878], ["Si", 0.1667, 0.6667, 0.4455], ["Si", 0.3333, 0.0, 0.4455], ["Si", 0.1667, 0.1667, 0.4455], ["Si", 0.3333, 0.5, 0.4455], ["Si", 0.5, 0.8333, 0.4455], ["Si", 0.5, 0.3333, 0.4455], ["Si", 0.6667, 0.6667, 0.4455], ["Si", 0.8333, 0.0, 0.4455], ["Si", 0.6667, 0.1667, 0.4455], ["Si", 0.8333, 0.5, 0.4455], ["Si", 0.0, 0.8333, 0.4455], ["Si", 0.0, 0.3333, 0.4455], ["C", 1.0, 0.5, 0.4315], ["C", 0.1667, 0.8333, 0.4315], ["C", 0.0, 0.0, 0.4315], ["C", 0.1667, 0.3333, 0.4315], ["C", 0.3333, 0.6667, 0.4315], ["C", 0.3333, 0.1667, 0.4315], ["C", 0.5, 0.5, 0.4315], ["C", 0.6667, 0.8333, 0.4315], ["C", 0.5, 1.0, 0.4315], ["C", 0.6667, 0.3333, 0.4315], ["C", 0.8333, 0.6667, 0.4315], ["C", 0.8333, 0.1667, 0.4315], ["Si", 1.0, 0.5, 0.389], ["Si", 0.1667, 0.8333, 0.389], ["Si", 0.0, 0.0, 0.389], ["Si", 0.1667, 0.3333, 0.389], ["Si", 0.3333, 0.6667, 0.389], ["Si", 0.3333, 0.1667, 0.389], ["Si", 0.5, 0.5, 0.389], ["Si", 0.6667, 0.8333, 0.389], ["Si", 0.5, 1.0, 0.389], ["Si", 0.6667, 0.3333, 0.389], ["Si", 0.8333, 0.6667, 0.389], ["Si", 0.8333, 0.1667, 0.389], ["C", 0.1667, 0.6667, 0.3748], ["C", 0.3333, 0.0, 0.3748], ["C", 0.1667, 0.1667, 0.3748], ["C", 0.3333, 0.5, 0.3748], ["C", 0.5, 0.8333, 0.3748], ["C", 0.5, 0.3333, 0.3748], ["C", 0.6667, 0.6667, 0.3748], ["C", 0.8333, 0.0, 0.3748], ["C", 0.6667, 0.1667, 0.3748], ["C", 0.8333, 0.5, 0.3748], ["C", 0.0, 0.8333, 0.3748], ["C", 0.0, 0.3333, 0.3748], ["H", 0.1667, 0.6667, 0.3508], ["H", 0.3333, 0.0, 0.3508], ["H", 0.1667, 0.1667, 0.3508], ["H", 0.3333, 0.5, 0.3508], ["H", 0.5, 0.8333, 0.3508], ["H", 0.5, 0.3333, 0.3508], ["H", 0.6667, 0.6667, 0.3508], ["H", 0.8333, 0.0, 0.3508], ["H", 0.6667, 0.1667, 0.3508], ["H", 0.8333, 0.5, 0.3508], ["H", 0.0, 0.8333, 0.3508], ["H", 0.0, 0.3333, 0.3508], ["Si", 0.0016, 0.4986, 0.9992], ["Si", 0.1661, 0.8316, 0.0019], ["Si", 0.0018, 0.999, 0.0002], ["Si", 0.1606, 0.3255, 0.0008], ["Si", 0.3296, 0.6668, 0.0015], ["Si", 0.3376, 0.1696, 0.0002], ["Si", 0.4908, 0.4966, 0.9993], ["Si", 0.667, 0.8389, 0.9998], ["Si", 0.4951, 0.9966, 0.0007], ["Si", 0.6658, 0.3384, 0.9986], ["Si", 0.8333, 0.6666, 0.9989], ["Si", 0.8327, 0.1669, 0.9998], ["C", 0.1641, 0.6652, 0.0152], ["C", 0.3321, 0.0, 0.0148], ["C", 0.1675, 0.1642, 0.0145], ["C", 0.3273, 0.4971, 0.0141], ["C", 0.4987, 0.8328, 0.0146], ["C", 0.5008, 0.3367, 0.014], ["C", 0.6641, 0.6661, 0.0122], ["C", 0.8356, 0.0021, 0.0138], ["C", 0.6647, 0.1674, 0.0128], ["C", 0.8344, 0.501, 0.013], ["C", 0.9979, 0.8318, 0.0141], ["C", 0.9975, 0.3317, 0.0141], ["Si", 0.1658, 0.666, 0.0569], ["Si", 0.3331, 0.0001, 0.0568], ["Si", 0.1668, 0.166, 0.0566], ["Si", 0.3321, 0.4991, 0.0565], ["Si", 0.4998, 0.8332, 0.0567], ["Si", 0.5003, 0.3342, 0.0563], ["Si", 0.6661, 0.6661, 0.0557], ["Si", 0.8341, 0.0006, 0.0563], ["Si", 0.6664, 0.1671, 0.0559], ["Si", 0.8336, 0.5002, 0.0559], ["Si", 0.9993, 0.8329, 0.0565], ["Si", 0.9993, 0.3331, 0.0564], ["C", 0.1667, 0.5, 0.0705], ["C", 0.3333, 0.8333, 0.0705], ["C", 0.1667, 1.0, 0.0705], ["C", 0.3333, 0.3333, 0.0705], ["C", 0.5, 0.6667, 0.0705], ["C", 0.5, 0.1667, 0.0705], ["C", 0.6667, 0.5, 0.0705], ["C", 0.8333, 0.8333, 0.0705], ["C", 0.6667, 1.0, 0.0705], ["C", 0.8333, 0.3333, 0.0705], ["C", 0.0, 0.6667, 0.0705], ["C", 0.0, 0.1667, 0.0705], ["Si", 0.1667, 0.5, 0.113], ["Si", 0.3333, 0.8333, 0.113], ["Si", 0.1667, 1.0, 0.113], ["Si", 0.3333, 0.3333, 0.113], ["Si", 0.5, 0.6667, 0.113], ["Si", 0.5, 0.1667, 0.113], ["Si", 0.6667, 0.5, 0.113], ["Si", 0.8333, 0.8333, 0.113], ["Si", 0.6667, 1.0, 0.113], ["Si", 0.8333, 0.3333, 0.113], ["Si", 0.0, 0.6667, 0.113], ["Si", 0.0, 0.1667, 0.113], ["C", 0.1667, 0.6667, 0.1272], ["C", 0.3333, 0.0, 0.1272], ["C", 0.1667, 0.1667, 0.1272], ["C", 0.3333, 0.5, 0.1272], ["C", 0.5, 0.8333, 0.1272], ["C", 0.5, 0.3333, 0.1272], ["C", 0.6667, 0.6667, 0.1272], ["C", 0.8333, 0.0, 0.1272], ["C", 0.6667, 0.1667, 0.1272], ["C", 0.8333, 0.5, 0.1272], ["C", 0.0, 0.8333, 0.1272], ["C", 0.0, 0.3333, 0.1272], ["Si", 0.1667, 0.6667, 0.1695], ["Si", 0.3333, 0.0, 0.1695], ["Si", 0.1667, 0.1667, 0.1695], ["Si", 0.3333, 0.5, 0.1695], ["Si", 0.5, 0.8333, 0.1695], ["Si", 0.5, 0.3333, 0.1695], ["Si", 0.6667, 0.6667, 0.1695], ["Si", 0.8333, 0.0, 0.1695], ["Si", 0.6667, 0.1667, 0.1695], ["Si", 0.8333, 0.5, 0.1695], ["Si", 0.0, 0.8333, 0.1695], ["Si", 0.0, 0.3333, 0.1695], ["C", 1.0, 0.5, 0.1835], ["C", 0.1667, 0.8333, 0.1835], ["C", 0.0, 0.0, 0.1835], ["C", 0.1667, 0.3333, 0.1835], ["C", 0.3333, 0.6667, 0.1835], ["C", 0.3333, 0.1667, 0.1835], ["C", 0.5, 0.5, 0.1835], ["C", 0.6667, 0.8333, 0.1835], ["C", 0.5, 1.0, 0.1835], ["C", 0.6667, 0.3333, 0.1835], ["C", 0.8333, 0.6667, 0.1835], ["C", 0.8333, 0.1667, 0.1835], ["Si", 1.0, 0.5, 0.226], ["Si", 0.1667, 0.8333, 0.226], ["Si", 0.0, 0.0, 0.226], ["Si", 0.1667, 0.3333, 0.226], ["Si", 0.3333, 0.6667, 0.226], ["Si", 0.3333, 0.1667, 0.226], ["Si", 0.5, 0.5, 0.226], ["Si", 0.6667, 0.8333, 0.226], ["Si", 0.5, 1.0, 0.226], ["Si", 0.6667, 0.3333, 0.226], ["Si", 0.8333, 0.6667, 0.226], ["Si", 0.8333, 0.1667, 0.226], ["C", 0.1667, 0.6667, 0.2402], ["C", 0.3333, 0.0, 0.2402], ["C", 0.1667, 0.1667, 0.2402], ["C", 0.3333, 0.5, 0.2402], ["C", 0.5, 0.8333, 0.2402], ["C", 0.5, 0.3333, 0.2402], ["C", 0.6667, 0.6667, 0.2402], ["C", 0.8333, 0.0, 0.2402], ["C", 0.6667, 0.1667, 0.2402], ["C", 0.8333, 0.5, 0.2402], ["C", 0.0, 0.8333, 0.2402], ["C", 0.0, 0.3333, 0.2402], ["H", 0.1667, 0.6667, 0.2642], ["H", 0.3333, 0.0, 0.2642], ["H", 0.1667, 0.1667, 0.2642], ["H", 0.3333, 0.5, 0.2642], ["H", 0.5, 0.8333, 0.2642], ["H", 0.5, 0.3333, 0.2642], ["H", 0.6667, 0.6667, 0.2642], ["H", 0.8333, 0.0, 0.2642], ["H", 0.6667, 0.1667, 0.2642], ["H", 0.8333, 0.5, 0.2642], ["H", 0.0, 0.8333, 0.2642], ["H", 0.0, 0.3333, 0.2642], ["Tm", 0.4868, 0.6774, 0.6799], ["O", 0.0359, 0.7119, 0.7856], ["Tm", 0.5729, 0.8392, 0.8129], ["O", 0.6978, 0.6368, 0.8958], ["O", 0.6104, 0.286, 0.7055], ["O", 0.6854, 0.5526, 0.7783], ["Tm", 0.3917, 0.6386, 0.8711], ["O", 0.3778, 0.6388, 0.8194], ["O", 0.6656, 0.3332, 0.6505], ["O", 0.8321, 0.3638, 0.7668], ["Tm", 0.8216, 0.3093, 0.6792], ["Tm", 0.8691, 0.2688, 0.8108], ["O", 0.149, 0.5296, 0.766], ["O", 0.8314, 0.1658, 0.9623], ["Tm", 0.2656, 0.4876, 0.9364], ["Tm", 0.0356, 0.866, 0.6834], ["O", 0.8394, 0.6693, 0.6545], ["O", 0.6672, 0.445, 0.8385], ["O", 0.787, 0.5673, 0.723], ["Tm", 0.6657, 0.4958, 0.6817], ["O", 0.9792, 0.2434, 0.8487], ["Tm", 0.1702, 0.2335, 0.8659], ["O", 0.1069, 0.3189, 0.9046], ["Tm", 0.1588, 0.634, 0.6813], ["O", 0.5202, 0.5331, 0.7141], ["O", 0.5192, 0.0039, 0.6505], ["Tm", 0.1735, 0.6464, 0.808], ["O", 0.1224, 0.0619, 0.8973], ["O", 0.4272, 0.9461, 0.7133], ["O", 0.1454, 0.3058, 0.9643], ["Tm", 0.5088, 0.5013, 0.819], ["O", 0.3695, 0.3896, 0.7823], ["O", 0.2985, 0.8655, 0.8294], ["O", 0.4702, 0.4976, 0.9623], ["O", 0.8947, 0.882, 0.7147], ["O", 0.1852, 0.302, 0.7318], ["O", 0.5868, 0.8389, 0.8609], ["Tm", 0.9773, 0.5918, 0.7452], ["O", 0.7673, 0.2782, 0.8949], ["O", 0.9603, 0.8081, 0.8483], ["Tm", 0.6423, 0.6745, 0.9401], ["O", 0.2067, 0.601, 0.8977], ["O", 0.3291, 0.6707, 0.6497], ["O", 0.6658, 0.8287, 0.6506], ["O", 0.3379, 0.184, 0.6518], ["O", 0.9943, 0.0, 0.6531], ["Tm", 0.6851, 0.0647, 0.8731], ["O", 0.9164, 0.5637, 0.8929], ["O", 0.3012, 0.5958, 0.7078], ["O", 0.9706, 0.188, 0.7818], ["O", 0.2432, 0.075, 0.7055], ["Tm", 0.7851, 0.8211, 0.869], ["O", 0.9872, 0.4877, 0.6509], ["Tm", 0.6571, 0.17, 0.9394], ["Tm", 0.813, 0.9855, 0.6822], ["O", 0.6728, 0.8536, 0.9636], ["O", 0.3492, 0.1738, 0.9639], ["O", 0.8205, 0.0038, 0.8972], ["Tm", 0.2689, 0.9552, 0.7402], ["Tm", 0.1707, 0.9164, 0.865], ["Tm", 0.1964, 0.0133, 0.9383], ["Tm", 0.4034, 0.075, 0.811], ["O", 0.5505, 0.7795, 0.7653], ["Tm", 0.4451, 0.0992, 0.6797], ["Tm", 0.3771, 0.8265, 0.9287], ["Tm", 0.3487, 0.5452, 0.7499], ["O", 0.9866, 0.4556, 0.7091], ["O", 0.2816, 0.1279, 0.8422], ["O", 0.1953, 0.8481, 0.909], ["O", 0.494, 0.4978, 0.6534], ["Tm", 0.9848, 0.3061, 0.7411], ["O", 0.8378, 0.6704, 0.9613], ["O", 0.6333, 0.8394, 0.7099], ["O", 0.8365, 0.1599, 0.651], ["O", 0.0137, 0.9992, 0.9626], ["O", 0.2374, 0.0447, 0.7798], ["O", 0.512, 0.1113, 0.7657], ["O", 0.4876, 0.9906, 0.9638], ["Tm", 0.1764, 0.1985, 0.7746], ["O", 0.3732, 0.4359, 0.8607], ["O", 0.5187, 0.0185, 0.9039], ["O", 0.0138, 0.5023, 0.9623], ["Tm", 0.709, 0.7141, 0.7393], ["O", 0.1149, 0.7634, 0.7154], ["Tm", 0.6023, 0.9844, 0.7384], ["Tm", 0.9711, 0.1319, 0.932], ["Tm", 0.9999, 0.4247, 0.8792], ["O", 0.3193, 0.6682, 0.965], ["O", 0.166, 0.8289, 0.9649], ["Tm", 0.2774, 0.2956, 0.6865], ["O", 0.6665, 0.3436, 0.9618], ["O", 0.6542, 0.083, 0.8233], ["O", 0.1677, 0.3333, 0.6533], ["O", 0.4659, 0.677, 0.9159], ["O", 0.6926, 0.7277, 0.8233], ["O", 0.1732, 0.8267, 0.6529], ["Tm", 0.0048, 0.656, 0.9351], ["Tm", 0.8518, 0.6349, 0.8157], ["O", 0.9833, 0.4967, 0.8314], ["Tm", 0.6362, 0.3532, 0.7524], ["Tm", 0.6995, 0.4445, 0.8846], ["O", 0.803, 0.1443, 0.7141]]}, "definitions": "The barrier for holes is the channel's valence edge less the insulator's, and that for electrons is the insulator's conduction edge less the channel's. By our own rule, the glass's valence edge passes over one filled level for every 20 anions, which in oxides usually puts it 0.2 to 0.7 eV under the highest, and with nitrogen can put it further. Its conduction edge passes over up to as many empty levels that are spread over fewer than ten atoms.", "run_times": ["r²SCAN and HSE06 on the channel's crystal in our DFT code (8 atoms): 8 s on 16 vCPUs (Intel Xeon).", "melt, quench and vibrations of the glass with PET-MAD, 6 runs (100 atoms): 1,040 to 2,305 s each on 4 vCPUs (AMD EPYC, Intel Xeon).", "r²SCAN relaxation of the glass in our DFT code, 6 runs (100 atoms): 101 to 878 s each on 16 vCPUs (AMD EPYC, Intel Xeon).", "levels of the glass in our DFT code, once with HSE06 and twice with dielectric-dependent PBE0, 6 runs (100 atoms): 205 to 472 s each on 16 vCPUs (AMD EPYC, Intel Xeon).", "melt and quench of the insulator on the channel with PET-MAD, 10 runs (270 atoms): 822 to 1,929 s each on 16 vCPUs (AMD EPYC, Intel Xeon).", "r²SCAN relaxation of the stack in our DFT code, 10 runs (366 atoms): 177 to 464 s each on 16 vCPUs (AMD EPYC, Intel Xeon)."]}